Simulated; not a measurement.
{"formula": "PtSe2O5", "space_group": "C2/c", "property": "large polarons", "method": {"name": "r²SCAN+rVV10, by Fröhlich's model and Feynman's solution of it, from the band masses, the Born charges and the vibrations at Γ, with the response to a field in r²SCAN", "program": "dft", "known_error": "In our tests on six simple semiconductors and halides, the electrons' coupling lay within 20% of the value that follows from measurements in five (listed by Devreese, arXiv:cond-mat/0004497) and was half of it in CuCl (whose measured phonon we took from memory), and holes, edges of d or f bands and compounds of Pb, Bi or Po weren't tested."}, "notes": ["Spin–orbit coupling is left out. Where an edge is made of the levels of Pt or Se, other than s levels, it can change that carrier's mass severalfold, and the other values change with the mass.", "Masses are in electron masses, at the polar phonons' energy from each band edge, and α is the Fröhlich coupling. The model leaves out short-range forces, which can trap a carrier whatever its α.", "Here k is in the reciprocal vectors of the cell that is given.", "The remaining notes are on the crystal's structure and ground state.", "In our tests on compounds of Rh, Ir, Pd, Pt or Au with oxygen or a halogen, the gap in r²SCAN+rVV10 was typically 30 to 50% narrower than HSE06's, which may itself be too wide."], "caution": "Some of these results are doubtful; see the notes after them.", "values": {"electron_frohlich_coupling": 1.93, "electron_polaron_binding_meV": 93, "electron_polaron_mass_m_e": 2.5, "hole_frohlich_coupling": null, "hole_polaron_binding_meV": null, "hole_polaron_mass_m_e": null, "mean_longitudinal_polar_phonon_meV": 48}, "structure": {"cell": {"a": 12.019, "b": 5.821, "c": 6.812, "beta": 104.14}, "sites": [["Pt", "4a", 0, 0, 0], ["Se", "8f", 0.1394, 0.3964, 0.3081], ["O", "4e", 0, 0.5265, 0.25], ["O", "8f", 0.1289, 0.2248, 0.1044], ["O", "8f", 0.1284, 0.2261, 0.5058]], "relaxed_in": "r²SCAN+rVV10", "starting_structure": "a guess, made by putting other elements into another crystal's structure, and relaxing or resizing it with learned potentials"}, "ground_state": {"method": "r²SCAN+rVV10", "program": "dft", "energy_above_hull_meV_per_atom": 68, "magnetic_order": "none"}, "notes_on_the_results": {"notes": ["ε∞ is 4.47 and ε₀ is 6.74, and 1/ε∞ − 1/ε₀, as a mean over directions, is 0.0750. The longitudinal polar modes that screen most lie between 13 and 100 meV. One mean stands for them only roughly.", "Electrons, at a point near k = (0, 0.48, 0): the conductivity mass is 1.6, and α uses ⟨√m⟩² = 1.8. Summed over the polar modes, α is 1.93, and with a mean phonon of 47 meV the length √(ħ/2mω) is 6.7 Å. The polaron is bound by 93.4 meV, and its mass is 2.5. With the band's anisotropy, the coupling adds to the polaron's mass, to first order, as α = 2.33 would in a round band. By direction and band, the masses run from about 0.98 to 12 or more, so one mass stands for them only roughly.", "Holes, at the zone-boundary point k = (0.5, 0.5, 0): by our interpolation, one of their bands is flat, or curves the other way, in some direction, so no mass is given, and the model isn't applied.", "Each band within 0.12 eV of an edge is calculated out to 0.4 Å⁻¹ from it, and interpolated smoothly between the calculated directions. The conductivity mass is from the carriers' mean squared speed in those bands, by Boltzmann's weights. Their kT is set to two fifths of the phonons' energy, so that a parabolic band's current would be carried at that energy.", "For the coupling and the range of masses, a band is taken as a parabola in each direction, which understates α and the polaron's mass where it flattens further out. Where it doesn't reach the phonons' energy, the parabola is fitted where it comes nearest to that, and is rough. In the coupling, a split-off band counts by its Boltzmann factor at 300 K, or is left out if it's over 0.04 eV away and flat in some direction. A polaron's mass is the conductivity mass times the factor that Feynman's whole solution gives for the ellipsoid that best fits its band.", "With so narrow a calculated gap, ε∞ and a light band's mass can be far off, and the polarons' values with them."]}, "run_times": {"this_property": ["r²SCAN+rVV10 finite-difference Γ-point phonons with their ground state (16 atoms, 96 k-points): 13 min on 16 vCPUs (AMD EPYC).", "r²SCAN DFPT permittivity and Born charges with their ground state (16 atoms, 96 k-points, 512-point k-mesh for the field's response in a reduced basis): 13 min on 16 vCPUs (AMD EPYC).", "r²SCAN+rVV10 single point with band energies, 4 runs (16 atoms, 48 k-points): from 16 s (bands at 75 k-points) to 26 s (bands at 197 k-points) on 16 vCPUs, summing to 78 s.", "r²SCAN+rVV10 single point with band energies, 2 runs (16 atoms, 48 k-points): 30 s (bands at 1 k-point) and 40 s (bands at 19 k-points) on 4 vCPUs (Intel Xeon).", "Together these used 7.2 vCPU-hours."]}}